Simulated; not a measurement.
{"formula": "LiBa2As2", "space_group": "C2/m", "property": "relaxed structure and formation energy", "method": {"name": "r²SCAN+rVV10", "program": "dft"}, "notes": ["A learned potential took the relaxation's first steps, and DFT finished it. No distortion of lower symmetry was looked for, except any that an order of spins or orbitals brings, so the crystal may be unstable against one.", "The hull is built from a list of measured and predicted phases of these elements, in the same method. Most of those were relaxed by a learned potential and then loosely by DFT, which in a few left the potential's cell as it was.", "A label such as Ba1 counts that element's sites, in the structure's order.", "The formation energy is relative to bcc Li, bcc Ba and grey As.", "Our list of phases has no other structure of this formula, so none was compared."], "caution": "Some of these results are doubtful; see the notes after them.", "values": {"formation_energy_eV_per_atom": -1.188, "energy_above_hull_meV_per_atom": 51, "cohesive_energy_eV_per_atom": 3.63, "band_gap_eV": 0.89, "gap_is_direct": false, "least_direct_gap_eV": 0.93, "density_g_per_cm3": 4.94, "volume_Å3_per_atom": 29.01, "magnetic_order": "none", "dimensions_of_bonding": 3, "is_polar": false, "nearest_neighbours_Å": {"As–As": 2.5, "Li–As": 2.52, "Ba–As": 3.33}, "neighbours": {"Li": "3 As (1 at 2.52 and 2 at 2.59 Å) [LiAs₃ trigonal plane]", "Ba1": "7 As (2 at 3.33, 1 at 3.46 and 4 at 3.48 Å) and 4 Li (1 at 3.40, 2 at 3.41 and 1 at 3.45 Å)", "Ba2": "6 As (1 at 3.33, 2 at 3.39 and 3 at 3.55 Å) and 1 Ba at 3.38 Å [distorted BaAs₆ trigonal prism]", "As1": "1 Li at 2.52 Å and 7 Ba (3 at 3.33, 2 at 3.39 and 2 at 3.55 Å)", "As2": "1 As at 2.50 Å, 2 Li at 2.59 Å and 6 Ba (1 at 3.46, 4 at 3.48 and 1 at 3.55 Å)"}, "lowest_mixture_of_other_formulas": [{"formula": "Li4Ba3As4", "space_group": "Immm", "share_of_atoms": 0.55, "formation_energy_eV_per_atom": -1.128, "structure_is_from": "the Materials Project"}, {"formula": "Ba5As4", "space_group": "Cmce", "share_of_atoms": 0.45, "formation_energy_eV_per_atom": -1.375, "structure_is_by_analogy": true}], "energy_above_that_mixture_meV_per_atom": 51}, "structure": {"cell": {"a": 11.872, "b": 4.523, "c": 11.506, "beta": 110.13}, "sites": [["Li", "4i", 0.0863, 0, 0.3293], ["Ba", "4i", 0.1918, 0, 0.6485], ["Ba", "4i", 0.4113, 0, 0.0877], ["As", "4i", 0.1553, 0, 0.1457], ["As", "4i", 0.4558, 0, 0.5843]], "relaxed_in": "r²SCAN+rVV10", "before_relaxation": {"source": "a calculated one from the Alexandria database", "space_group": "C2/m", "cell": {"a": 12.046, "b": 4.574, "c": 11.636, "beta": 110.25}, "sites": [["Li", "4i", 0.0845, 0, 0.3282], ["Ba", "4i", 0.193, 0, 0.6478], ["Ba", "4i", 0.4101, 0, 0.0878], ["As", "4i", 0.1547, 0, 0.1454], ["As", "4i", 0.4568, 0, 0.5853]]}}, "notes_on_the_results": {"notes": ["Through its 3 As, Li shares edges with 6 Ba, and corners with 2 Li (Li–As–Li 122°) and 7 Ba. Through its 7 As, Ba1 shares faces with 4 Ba, edges with 4 Li and 7 Ba, and corners with 4 Li and 10 Ba. Through its 6 As, Ba2 shares faces with 2 Ba, edges with 2 Li and 9 Ba, and corners with 3 Li and 10 Ba (Ba–As–Ba 135 to 160°).", "No moments survive from a start with parallel spins.", "The band gap is indirect, from the zone-boundary point k = (1, 0, 0) to the zone-boundary point k = (0.5, 0.5, 0). The least direct gap lies at the zone-boundary point k = (1, 0, 0). Here k is in the reciprocal axes of the conventional cell.", "At its size, the gap in r²SCAN+rVV10 is typically 20 to 40% too narrow, by our tests, and can be under half the real one."], "on_the_method": {"known_error": "On compounds with a large volume per atom in our tests, it missed measured formation enthalpies by 0.06 eV per atom and volumes by 1.7% on average. Its competing phases and elements may have used any of our builds. Put on one zero, their energies agreed within 0.13 meV per atom in nine of ten, but about one magnetic run in fifty ended in another state."}}, "run_times": {"relaxation_and_ground_state": ["The learned potential PET-MAD, first guess at the structure, which DFT may not use (10 atoms): 14 s on 4 vCPUs (Intel Xeon).", "r²SCAN+rVV10 single point, 2 runs (10 atoms): 14 s (36 k-points, spin-polarised) and 16 s (128 k-points) on 4 vCPUs (Intel Xeon).", "r²SCAN+rVV10 relaxation (10 atoms, 100 k-points, 6 steps): 9 s on 16 vCPUs (Intel Xeon).", "r²SCAN+rVV10 single point with band energies, 2 runs (10 atoms, 98 k-points): 7 s (bands at 29 k-points) and 11 s (bands at 132 k-points) on 16 vCPUs (Intel Xeon).", "Together these used 10 vCPU-minutes."]}}